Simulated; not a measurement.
{"formula": "Al2O3", "space_group": "Ia-3", "property": "effective masses", "method": {"name": "r²SCAN without spin–orbit coupling or phonons, as the bare bands' conductivity masses, averaged over each edge's carriers at 300 K", "program": "The DFT code and BoltzTraP2 26.3.1", "known_error": "We have no test on bands as narrow as its holes', whose masses depend strongly on the functional, and whose real carriers often hop as small polarons, while in our tests the electrons' masses of 12 semiconductors were 8% off HSE06's."}, "notes": ["The distance to the next band is the least at one k-point, among the states within 0.1 eV of the edge.", "Coordinates of k are in the reciprocal axes of the conventional cell.", "The remaining notes are on the crystal's structure and ground state.", "The gap in r²SCAN is typically 20 to 30% too narrow, by our tests."], "values": {"electron_mass_mₑ": 0.4, "electron_density_of_states_mass_mₑ": 0.4, "effective_density_of_conduction_states_at_300_K_per_cm3": 6.4e+18, "conduction_bottom_at": "Γ", "distance_to_the_next_conduction_band_eV": 3.06, "hole_mass_mₑ": 8.8, "hole_density_of_states_mass_mₑ": 29, "effective_density_of_valence_states_at_300_K_per_cm3": 4e+21, "valence_top_at": "near k = (0.44, 0.36, 0)", "distance_to_the_next_valence_band_eV": 0.0}, "structure": {"cell": {"a": 8.886}, "sites": [["Al", "8a", 0, 0, 0], ["Al", "24d", 0.2877, 0, 0.25], ["O", "48e", 0.0903, 0.1391, 0.6361]], "relaxed_in": "r²SCAN", "starting_structure": "a calculated one from the Alexandria database"}, "ground_state": {"method": "r²SCAN", "program": "dft", "energy_above_hull_meV_per_atom": 40, "magnetic_order": "none"}, "notes_on_the_results": {"notes": ["The remaining notes are on the crystal's structure and ground state.", "The crystal lies 40 meV per atom above another structure of this formula, a measured one (COD 2300448) in space group R-3c."]}, "run_times": {"this_property": ["r²SCAN single point with band energies, 6 runs (40 atoms, 3×3×3 k-mesh): from 7 s (bands at 18 k-points) to 36 s (bands at 320 k-points) on 16 vCPUs (AMD EPYC), summing to 1.9 min.", "r²SCAN single point with band energies (40 atoms, 3×3×3 k-mesh, bands at 1 k-point): 8 s on 4 vCPUs (AMD EPYC).", "BoltzTraP2, band interpolation and Boltzmann transport (40 atoms, 11 bands, 375 irreducible k-points): 13 s on 4 vCPUs (Intel Xeon).", "Together these used 32 vCPU-minutes."]}}